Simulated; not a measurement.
{"formula": "Sr4Ca4Mg", "space_group": "I4/mmm", "property": "electric field gradients and quadrupole couplings", "method": {"name": "r²SCAN", "program": "dft", "known_error": "In our tests on 74 crystals, 83 quadrupole couplings of various elements lay typically 10% from the measured ones, and within 25% four times in five, though small ones can be far off."}, "notes": ["The gradients are for atoms at rest. Vzz is the tensor's principal value of largest size. A coupling is the size of eQVzz/h, for the isotope's tabulated quadrupole moment Q (Stone, IAEA, INDC(NDS)-0833, 2021)."], "caution": "Some of these results are doubtful; see the notes after them.", "structure": {"cell": {"a": 11.899, "c": 5.824}, "sites": [["Sr", "8i", 0.3178, 0, 0], ["Ca", "8h", 0.3427, 0.3427, 0], ["Mg", "2a", 0, 0, 0]], "relaxed_in": "r²SCAN", "starting_structure": "a calculated one from the Alexandria database"}, "values": {"sites": {"Sr": {"Vzz_1e21_V_per_m2": 0.64, "asymmetry": 0.55, "isotope": "87Sr", "quadrupole_coupling_size_MHz": 4.75, "highest_NQR_line_MHz": 0.772}, "Ca": {"Vzz_1e21_V_per_m2": -0.22, "asymmetry": 0.15, "isotope": "43Ca", "quadrupole_coupling_size_MHz": 0.22, "highest_NQR_line_MHz": 0.047}, "Mg": {"Vzz_1e21_V_per_m2": -0.44, "asymmetry": 0.0, "Vzz_axis": "along c", "isotope": "25Mg", "quadrupole_coupling_size_MHz": 2.13, "highest_NQR_line_MHz": 0.639}}}, "ground_state": {"method": "r²SCAN", "program": "dft", "energy_above_hull_meV_per_atom": 59, "magnetic_order": "none"}, "notes_on_the_results": {"notes": ["At Sr and Ca, a coarser mesh of k-points may change the gradient by up to a quarter, or by 0.04 × 10²¹ V/m² where it is small."]}, "run_times": {"this_property": ["r²SCAN single point with electric field gradients, 2 runs (9 atoms): 11 s (648 k-points) and 13 s (1,029 k-points) on 16 vCPUs (AMD EPYC)."]}}